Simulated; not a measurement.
{"formula": "Ag3Bi3SnS8", "space_group": "R-3m", "property": "elastic stiffness", "method": {"name": "r²SCAN, from the stresses under strains of about 1% with the atoms relaxed, at 0 K", "program": "dft", "known_error": "In our tests of r²SCAN on semiconductors and insulators without moments, the bulk modulus was typically 6% from the measured one (167 crystals), and the shear modulus 4%, mostly too high (57)."}, "notes": ["The constants are the independent ones, in Voigt's notation, with x along a and y in the plane of a and b.", "The first three moduli are a polycrystal's, as Hill's means of Reuss's and Voigt's bounds, and they give the sound speeds and the Debye temperature. The hydrostatic bulk modulus is a single crystal's, in the limit of zero pressure. The minimum conductivity is Cahill's estimate of what vibrations alone would carry in the same solid fully disordered, at high temperature, and isn't the crystal's.", "An elastically stable crystal can still have unstable vibrations.", "The values leave out spin–orbit coupling.", "The remaining notes are on the crystal's structure and ground state.", "r²SCAN puts Cu's and Ag's filled d levels too high, so such a compound's gap is typically 0.6 to 1.1 eV too narrow, and can close.", "With spin–orbit coupling a gap in r²SCAN is usually too narrow, so it needn't be nearer the real one than the gap without."], "values": {"bulk_modulus_GPa": 59.3, "shear_modulus_GPa": 20.4, "young_modulus_GPa": 54.8, "poisson_ratio": 0.35, "elastically_stable": true, "elastic_constants_GPa": {"C11": 105, "C12": 44.7, "C13": 42.1, "C33": 74.2, "C44": 13.4, "C14": -0.1}, "density_g_per_cm3": 6.3, "hydrostatic_bulk_modulus_GPa": 58.4, "bulk_modulus_bounds_GPa": [58.4, 60.2], "shear_modulus_bounds_GPa": [18.9, 21.8], "universal_anisotropy_index": 0.78, "bulk_over_shear_modulus": 2.91, "young_moduli_along_x_y_z_GPa": [75.9, 75.9, 50.5], "linear_compressibilities_along_x_y_z_per_TPa": [4.24, 4.24, 8.67], "longitudinal_sound_speed_km_per_s": 3.7, "transverse_sound_speed_km_per_s": 1.8, "mean_sound_speed_km_per_s": 2.02, "debye_temperature_K": 211, "minimum_lattice_thermal_conductivity_W_per_m_K": 0.5}, "structure": {"cell": {"a": 7.962, "c": 19.09}, "sites": [["Ag", "9d", 0.5, 0, 0.5], ["Bi", "9e", 0.5, 0, 0], ["Sn", "3a", 0, 0, 0], ["S", "6c", 0, 0, 0.2481], ["S", "18h", 0.1522, 0.8478, 0.0801]], "relaxed_in": "r²SCAN", "starting_structure": "a calculated one from the Alexandria database"}, "ground_state": {"method": "r²SCAN", "program": "dft", "energy_above_hull_meV_per_atom": 8, "magnetic_order": "none"}, "run_times": {"this_property": ["r²SCAN relaxation in a fixed cell for the elastic constants, 5 runs (15 atoms, 196 k-points, 3 steps): 16 to 34 s each on 16 vCPUs (AMD EPYC), summing to 2.3 min."]}}